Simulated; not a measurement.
{"formula": "Ca3LaAs3", "space_group": "P2_13", "property": "spin–orbit splittings at the band edges", "method": {"name": "r²SCAN with spin–orbit coupling", "program": "dft", "known_error": "In our tests on 11 semiconductors with no atom heavier than tellurium, r²SCAN's split-off energies were typically 5% under the measured ones (in Carrier and Wei, arXiv:cond-mat/0403409), while its gaps are usually too narrow, and its spin splittings have had only one test against measurement (Sakano et al., arXiv:1205.3005)."}, "notes": ["The bands, and so the gap, were made self-consistent with spin–orbit coupling, with no atom moved.", "The remaining notes are on the crystal's structure and ground state.", "The gap in r²SCAN+rVV10 is typically 20 to 30% too narrow, by our tests."], "values": {"r²SCAN_gap_without_the_coupling_eV": 1.43, "r²SCAN_gap_with_the_coupling_eV": 1.35, "valence_top_at": "Γ", "conduction_bottom_at": "Γ", "valence_split_off_energy_eV": 0.23, "valence_spin_splitting_meV": 0, "conduction_spin_splitting_meV": 0}, "structure": {"cell": {"a": 9.005}, "sites": [["Ca", "4a", 0.0665, 0.0665, 0.0665], ["Ca", "4a", 0.5704, 0.5704, 0.5704], ["Ca", "4a", 0.8146, 0.8146, 0.8146], ["La", "4a", 0.3165, 0.3165, 0.3165], ["As", "12b", 0.0006, 0.7499, 0.1237]], "relaxed_in": "r²SCAN+rVV10", "starting_structure": "a calculated one from the Alexandria database"}, "ground_state": {"method": "r²SCAN+rVV10", "program": "dft", "energy_above_hull_meV_per_atom": 0, "magnetic_order": "none"}, "notes_on_the_results": {"notes": ["Without the coupling, the valence edge at Γ is a threefold level. With it, the edge there is fourfold, counting spins, and a twofold level lies 231 meV lower, which is the split-off energy.", "Without the coupling, the conduction edge isn't a threefold level that lies clear of the other bands, so it gets no split-off energy.", "Spins at the valence edge: the band's two branches lie within 1 meV of each other. At Γ the level is fourfold, or nearly, so no one linear coefficient describes it.", "Spins at the conduction edge: the band's two branches lie within 1 meV of each other. At Γ the level is fourfold, or nearly, so no one linear coefficient describes it."]}, "run_times": {"this_property": ["r²SCAN single point, 2 runs (28 atoms): 23 s (3×3×3 k-mesh) and 38 s (54 k-points) on 4 vCPUs (AMD EPYC).", "r²SCAN single point with band energies (28 atoms, 3×3×3 k-mesh, bands at 31 k-points): 37 s on 16 vCPUs (AMD EPYC).", "r²SCAN single point with band energies (28 atoms, 3×3×3 k-mesh, bands at 3 k-points): 31 s on 4 vCPUs (AMD EPYC).", "r²SCAN+SOC single point with band energies (28 atoms, 3×3×3 k-mesh, with a search for the band edges over many further k-points): 3.4 min on 16 vCPUs (AMD EPYC).", "Together these used 70 vCPU-minutes."]}}